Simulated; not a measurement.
{"formula": "ScTe2", "space_group": "Immm", "property": "electron–phonon coupling and superconductivity", "method": {"name": "Harmonic phonons and their coupling to the electrons by linear response in r²SCAN, without spin–orbit coupling, and then the isotropic Eliashberg equations, with an assumed μ* of 0.13, the conventional value (arXiv:cond-mat/9604124), which we take at the phonons' root mean square energy", "program": "dft", "known_error": "In our tests on 39 superconductors it gave 0.3 to 5.5 times the measured transition temperature, and typically 1.3 times, on 20 its λ was typically 1.5 times the value inferred from experiment, and a few metals that hardly superconduct, or don't, got transitions of up to 12 K."}, "notes": ["The mesh of phonons stands for a supercell 12 Å wide. The electrons' smearing of 0.4 eV, with which the phonons were calculated, can hide a weak charge-density wave. For the sums over the Fermi surface, the phonons and their coupling were interpolated onto a much denser mesh.", "Our own script gets the gap at 0 K, which is Δ and not 2Δ, from the isotropic transition by Mitrović's fit, the coherence length from that gap, and the penetration depth from λ and the plasma energy, as means over directions for a crystal without defects."], "caution": "Some of these results are doubtful; see the notes after them.", "structure": {"cell": {"a": 3.978, "b": 5.927, "c": 13.742}, "sites": [["Sc", "4i", 0, 0, 0.3651], ["Te", "4g", 0, 0.2518, 0], ["Te", "4j", 0.5, 0, 0.2134]], "relaxed_in": "r²SCAN+rVV10", "starting_structure": "a calculated one from the Alexandria database"}, "values": {"electron_phonon_coupling_lambda": 0.45, "lambda_by_the_element_that_moves": {"Sc": 0.14, "Te": 0.31}, "three_lowest_branches_share_of_lambda_percent": 30, "most_strongly_coupled_share_of_the_zone_that_gives_half_of_lambda_percent": 29, "superconducting_temperature_K": 0.45, "superconducting_temperature_at_other_mu_star_K": {"0.10": 0.88, "0.16": 0.19}, "superconducting_temperature_anisotropic_K": 0.47, "superconducting_temperature_by_mcmillans_formula_K": 0.54, "superconducting_temperature_by_allen_and_dynes_formula_K": 0.55, "superconducting_gap_meV": 0.069, "london_penetration_depth_nm": 60, "coherence_length_nm": 1600, "sommerfeld_coefficient_with_phonon_enhancement_mJ_per_K2_per_mol_of_formula_units": 2.9, "states_of_both_spins_at_fermi_level_per_eV_per_atom": 0.28, "plasma_energy_eV": 4.0, "root_mean_square_fermi_speed_1e6_m_per_s": 0.78, "coupling_weighted_logarithmic_mean_phonon_energy_meV": 11, "coupling_weighted_root_mean_square_phonon_energy_meV": 14, "lambda_times_mean_square_phonon_energy_meV2": 94, "phonon_energy_below_which_half_of_lambda_lies_meV": 11, "highest_phonon_energy_meV": 29}, "ground_state": {"method": "r²SCAN+rVV10", "program": "dft", "energy_above_hull_meV_per_atom": 56, "magnetic_order": "none"}, "notes_on_the_results": {"notes": ["The values aren't for the structure given, but for the one to which it relaxes again in r²SCAN without dispersion forces, where its volume is 1.8% larger.", "The anisotropic transition temperature is from equations that let the gap vary over the Fermi surface, and follow the density of states away from the Fermi level. At a quarter of that temperature, the middle 90% of the states at the Fermi level have gaps of 0.052 to 0.084 meV, a spread of 47% of their mean. With a transition under 1 K, that spread is unsure, and isn't among the values.", "With an eighth of the points on the mesh for the Fermi surface, λ comes out within 1%, and the transition within 0.1 K. The full mesh's density of states is within 3% of the converged one. The phonons' own mesh wasn't refined. The phonons were calculated directly at none of the wavevectors that would double the primitive cell, so an instability there could be missed."]}, "run_times": {"this_property": ["r²SCAN single point, 2 runs (6 atoms): 6 s (60 k-points) and 17 s (560 k-points) on 4 vCPUs (AMD EPYC).", "r²SCAN relaxation (6 atoms, 240 k-points, 5 steps): 17 s on 4 vCPUs (AMD EPYC).", "r²SCAN relaxation (6 atoms, 560 k-points, 5 steps): 12 s on 16 vCPUs (AMD EPYC).", "r²SCAN DFPT electron–phonon coupling with its ground state, Boltzmann resistivity and Eliashberg equations (6 atoms, 243 k-points, 9-point q-mesh, 4,608-point fine k- and q-mesh): 21 min on 60 vCPUs (Intel Xeon).", "Together these used 21 vCPU-hours."]}}